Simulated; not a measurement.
{"formula": "BaTm2ZnO5", "space_group": "Pnma", "property": "the electronic and static permittivities, Born charges and optical vibrations at Γ", "method": {"name": "the dielectric response, starting from the crystal as relaxed in r²SCAN0", "program": "our DFT code", "run_in": "r²SCAN0", "as_run": ["Our DFT code calculated the response to a field and the vibrations at Γ by perturbation theory in r²SCAN0, for the relaxed crystal. The force constants come from a coarser k-mesh than usual, and are corrected by the change that r²SCAN shows between the two."], "by_quantity": ["birefringence: r²SCAN0, of the electrons alone, at long wavelengths; in size", "refractive index: r²SCAN0, of the electrons alone, at long wavelengths"], "in_general": "Perturbation theory gives the electronic permittivity and, except in most magnets, the Born charges. Where it can't take the ground state's functional, another stands in. Harmonic vibrations give the ions' part. Against measurements, r²SCAN's electronic permittivity was typically 5% off (HSE06's 2%), at worst 31% high or 66% low, and the top frequency 3%. Across 120 crystals, r²SCAN's static permittivity was typically 4% off below 20, and 21% above. Our DFT code gives the electrons' response and force constants. A repeat uses VASP. Our own scripts take slopes where runs give only forces or Berry phases, impose symmetry and sum rules, find the modes, and apply Gonze and Lee's formulas.", "caveats": ["Our PAW files hold the 4f electrons of Tm in the core, as those of a trivalent ion, so its 4f moments and levels are left out unless a method treats that shell by name."]}, "notes": ["Our DFT code calculated the response to a field and the vibrations at Γ by perturbation theory in r²SCAN0, for the relaxed crystal. The force constants come from a coarser k-mesh than usual, and are corrected by the change that r²SCAN shows between the two."], "values": {"electronic_permittivity": 3.78, "static_permittivity": 16.7, "refractive_index": 1.944, "birefringence": 0.011, "lowest_optical_vibration_at_Γ_in_cm⁻¹": 56, "highest_vibration_at_Γ_without_the_longitudinal_shift_in_cm⁻¹": 643, "highest_vibration_at_Γ_with_the_longitudinal_shift_in_cm⁻¹": 643}, "structure": {"cell": {"a": 12.112, "b": 5.614, "c": 6.941}, "sites": [["Ba", "4c", 0.101, 0.25, 0.0779], ["Tm", "4c", 0.208, 0.25, 0.6215], ["Tm", "4c", 0.4258, 0.25, 0.9008], ["Zn", "4c", 0.3491, 0.25, 0.3096], ["O", "4c", 0.3979, 0.25, 0.5788], ["O", "8d", 0.066, 0.5008, 0.6639], ["O", "8d", 0.2248, 0.5001, 0.3616]], "relaxed_in": "r²SCAN0", "starting_structure": "a measured one from the Crystallography Open Database"}, "notes_on_the_results": {"notes": ["Electronic permittivity ε∞, with the ions held: 3.80 along a, 3.78 along b and 3.76 along c, with a mean of 3.78. Well below the gap and above the vibrations, the mean gives a refractive index of 1.944, and the birefringence is 0.011.", "Born charges in e, as means over directions, with their range over an element's sites: Ba +2.74, Tm +3.63 to +3.73, Zn +2.08, O −2.46 to −2.40.", "Static permittivity, with the ions free and the cell held: 15.8 along a, 17.7 along b and 16.6 along c, with a mean of 16.7. Of the 12.9 that the ions add to the mean, 1.91 comes from the vibration at 293 cm⁻¹ (kinetic energy 80% O and 11% Tm), 1.60 from that at 236 cm⁻¹ (88% O and 11% Zn) and 1.49 from that at 306 cm⁻¹ (79% O and 18% Zn). The lowest vibration that adds 0.1 or more is at 95 cm⁻¹ (62% Ba and 33% Tm), and adds 0.24. The polar vibrations' mean frequency, weighted by what each adds and taken over inverse squares, is 189 cm⁻¹.", "Optical vibrations at Γ, without the longitudinal shift, run from 56 to 643 cm⁻¹, and number 105. The lowest one's kinetic energy is 53% Tm, 21% Ba and 16% O, and the highest one's 99% O. With the field that a long polar wave brings, the polar vibrations reach 640 cm⁻¹ at most, so the highest frequency is still the 643 of one that isn't polar."]}, "run_times": {"this_calculation": ["Our DFT code, r²SCAN0 DFPT Γ-point phonons with their ground state (36 atoms, 8 k-points): 63 min on 16 vCPUs (AMD EPYC).", "Our DFT code, r²SCAN DFPT Γ-point phonons with their ground state, 2 runs (36 atoms): 8.0 min (8 k-points) and 15 min (24 k-points) on 16 vCPUs (Intel Xeon).", "Our DFT code, r²SCAN0 single point (36 atoms, 8 k-points): 1.7 min on 16 vCPUs (AMD EPYC).", "Our DFT code, r²SCAN0 DFPT permittivity and Born charges with their ground state (36 atoms, 8 k-points): 17 min on 16 vCPUs (Intel Xeon).", "Together these used 28 vCPU-hours."]}}